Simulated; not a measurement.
{"material": "amorphous SiO₂/largely crystalline HfO₂ with an oxide layer of 75% Tl and 25% La", "family": "dipole layers between amorphous silica and largely crystalline hafnia", "design": {"dopant": "Tl", "codopant": "La", "share": 25}, "added_cations_1e14_per_cm2": {"La": 1.81, "Tl": 5.44}, "method": "Learned potentials made this structure. NEP89 quenched the two films, and PET-MAD relaxed them, and then, with every mass set to 25 u, melted the middle of the stack at 5000 K, held it at 3200 K for 4.5 ps, cooled it to 1400 K in 9 ps and then to 100 K, and relaxed it. r²SCAN at 500 eV (PAW, Γ point, dipole correction) then relaxed it for up to 12 steps, towards 0.12 eV/Å. Atoms tagged 0 stayed where the potentials put them, and those tagged 2 moved as one body. The undoped stacks' and crystalline oxides' values were calculated beforehand in the DFT code, with the same PAW files. A threshold shift is the vacuum step of a blank, which is the same stack with a layer of HfO₂, less this stack's.", "check_against_measurements": "This method missed its check: for six elements, differences between mean shifts were 0.32 V off, where 0.25 was allowed and predicting no change gives 0.44. That supports a large change's direction, and not its size. The other quantities are unchecked. No measured shift was compared for Tl.", "limits": "There is no silicon channel, gate metal or fixed charge, and the layer was put at the interface by hand. The potentials have no explicit long-range electrostatics. PET-MAD's energies favour large dipoles more than r²SCAN's do, so it probably exaggerates differences between layers. The slab's free faces can set its gap. The melt's height is fixed by an assumed volume for each oxide, which the added thickness mostly repeats.", "note": "This is one small glass. Its step scatters from glass to glass by 0.6 to 1.2 V, depending on the layer, so only the mean of many is a prediction. A state's shares are as the DFT code divides it among the atoms, and another division would give other shares.", "zero_of_the_shifts": "The blank only adds HfO₂ to HfO₂, which should shift nothing, yet its vacuum step lies 0.26 ± 0.05 V from that of the stack with no layer, for an unknown cause. So the zero of these shifts is unsure by about that much, and those from the blank were mostly more negative than the measured ones.", "threshold_shift_of_all_cells_V": {"mean": -1.09, "standard_error": 0.087, "cells": 125, "mean_from_the_stack_with_no_layer": -0.82}, "r2SCAN": {"vacuum_step_hafnia_less_silica_eV": -0.798, "slab_gap_eV": 3.602, "highest_filled_state_shares": {"O": 0.61, "Si": 0.02, "Hf": 0.02, "Tl": 0.35, "La": 0.0}, "lowest_empty_state_shares": {"O": 0.31, "Si": 0.01, "Hf": 0.05, "Tl": 0.61, "La": 0.01}, "threshold_shift_V": -0.727, "largest_force_left_eV_per_angstrom": 0.273, "dopants": {"La": {"effective_coordination_number": 5.04, "oxygen_bond_angstrom": 2.395, "share_of_its_oxygens_on_Si": 0.75, "share_of_its_oxygens_on_Hf": 0.33}, "Tl": {"effective_coordination_number": 3.27, "oxygen_bond_angstrom": 2.592, "share_of_its_oxygens_on_Si": 0.67, "share_of_its_oxygens_on_Hf": 0.39}}, "Si_O_Si_bridges": 42, "oxygens_on_one_Si": 12, "O_O_bonds": 0}, "structure_from_the_learned_potentials": {"cell_angstrom": [10.5, 10.5, 29.0], "elements": "O Si Si O O O Si O O O O Si O Si Si O Si Si O O O Si Si O O O O O O O O O Si O O O Si Si O O O Si O O O O Si O Si O Si O O O O Si O O Si Si O O Si Si O O Si O Si O O O Hf O O Hf O O Hf O O O Hf Hf Hf O O Hf O O Hf O O Hf O O O Hf O O O O O O Hf Hf O O O O O O O O O O O Hf Hf O O O O O O Hf Hf O O Hf O O Hf Hf Hf O O O O Hf O Hf Hf Hf Tl La Tl O O O La O Tl O O Tl Tl Tl", "tags": "11011110011110101111101110110111100101000000001100000110011111001001000012212211222112212211122211111112211121121222122111212212221122222111122111111111111111", "positions_angstrom": [[1.559, 2.42, 9.239], [1.638, 7.891, 9.2], [0.545, 3.571, 8.713], [4.244, 2.277, 9.057], [0.043, 4.565, 9.896], [2.795, 2.942, 11.419], [9.693, 4.501, 16.584], [4.433, 6.752, 5.126], [5.133, 9.379, 5.622], [9.469, 1.04, 10.262], [4.862, 5.524, 9.369], [10.041, 6.079, 10.339], [1.628, 4.132, 13.387], [8.955, 9.348, 6.763], [7.897, 10.077, 13.575], [5.259, 4.156, 5.182], [3.353, 9.59, 11.218], [9.392, 1.568, 11.783], [3.109, 9.361, 12.76], [5.536, 3.45, 12.107], [7.62, 5.031, 12.41], [8.358, 6.497, 8.016], [6.257, 10.067, 10.944], [8.728, 4.969, 15.361], [2.992, 0.551, 10.601], [4.256, 7.725, 7.564], [8.592, 6.318, 9.611], [10.074, 6.207, 11.907], [6.817, 6.023, 7.94], [8.743, 4.052, 17.866], [7.55, 9.761, 9.954], [9.11, 0.441, 12.89], [5.682, 1.42, 8.904], [9.848, 2.943, 7.739], [9.446, 10.3, 7.977], [4.912, 9.164, 10.788], [4.066, 5.213, 5.56], [2.94, 2.052, 10.047], [5.896, 3.523, 7.592], [5.955, 1.586, 5.667], [10.474, 4.151, 5.45], [6.244, 3.152, 6.047], [1.408, 8.662, 7.8], [2.59, 8.597, 5.559], [10.284, 9.016, 5.837], [8.441, 7.936, 7.337], [6.981, 3.814, 11.563], [8.218, 2.7, 11.872], [6.064, 0.06, 6.281], [7.864, 3.404, 5.86], [1.165, 8.214, 6.267], [2.559, 4.74, 5.113], [1.379, 4.453, 7.616], [7.359, 1.529, 8.608], [6.645, 10.208, 12.505], [1.242, 4.994, 6.064], [0.971, 6.608, 6.096], [2.49, 6.51, 9.099], [1.842, 2.664, 12.774], [8.458, 0.426, 9.152], [5.781, 1.035, 10.48], [6.914, 4.062, 9.914], [9.262, 3.897, 6.524], [3.867, 6.323, 8.353], [2.35, 8.687, 10.349], [5.434, 0.229, 7.78], [4.122, 8.143, 5.965], [0.216, 7.369, 9.655], [6.134, 4.733, 8.654], [9.126, 5.378, 7.166], [7.634, 10.082, 6.124], [3.843, 5.244, 7.159], [2.015, 4.804, 19.883], [5.585, 7.737, 22.071], [5.584, 10.46, 21.877], [0.157, 1.351, 16.964], [9.084, 7.736, 22.069], [7.336, 5.25, 23.832], [9.172, 10.409, 19.738], [2.285, 5.994, 18.339], [9.087, 10.46, 21.878], [0.334, 2.81, 23.882], [9.085, 3.957, 23.459], [9.143, 5.142, 19.734], [5.487, 4.941, 19.705], [3.834, 5.251, 23.832], [9.083, 2.486, 22.069], [0.62, 7.294, 18.146], [3.834, 8.059, 23.884], [7.334, 2.809, 23.887], [7.402, 2.596, 18.562], [1.871, 0.974, 17.877], [2.201, 8.12, 17.043], [9.086, 9.206, 23.461], [0.335, 8.059, 23.884], [0.336, 0.001, 23.834], [8.967, 6.81, 18.438], [3.66, 7.533, 18.422], [5.885, 3.705, 17.995], [8.967, 1.138, 18.082], [0.2, 5.678, 16.957], [0.312, 1.007, 20.293], [2.618, 8.694, 19.591], [0.334, 5.251, 23.832], [2.085, 3.956, 23.459], [6.209, 10.035, 16.45], [7.254, 8.355, 16.698], [3.867, 0.817, 20.12], [7.334, 10.499, 23.834], [5.24, 8.982, 18.433], [10.472, 3.138, 16.106], [9.086, 5.21, 21.875], [3.958, 6.405, 20.247], [2.086, 10.459, 21.877], [5.585, 5.211, 21.876], [5.585, 2.486, 22.072], [6.126, 0.954, 17.934], [5.585, 3.957, 23.459], [7.334, 6.622, 22.358], [4.507, 9.896, 15.663], [3.748, 3.826, 19.668], [0.389, 6.447, 20.148], [2.085, 2.485, 22.069], [7.412, 3.888, 20.06], [3.835, 2.81, 23.885], [3.834, 1.37, 22.36], [7.116, 7.598, 18.582], [7.335, 8.058, 23.886], [2.084, 5.21, 21.876], [2.085, 9.206, 23.46], [0.018, 9.246, 18.872], [7.476, 9.225, 19.711], [0.334, 6.621, 22.358], [5.586, 9.207, 23.461], [0.333, 1.371, 22.359], [2.084, 7.737, 22.068], [3.835, 0.0, 23.835], [0.27, 3.908, 19.667], [5.494, 6.366, 18.156], [2.008, 0.031, 19.661], [0.246, 0.078, 15.587], [7.334, 1.371, 22.36], [3.834, 6.622, 22.358], [5.686, 10.479, 19.724], [5.042, 1.93, 13.864], [2.391, 9.847, 14.867], [3.671, 2.918, 17.217], [2.422, 1.538, 13.744], [8.303, 8.542, 13.732], [7.206, 6.37, 20.244], [9.79, 4.492, 13.314], [0.276, 2.305, 12.21], [7.154, 7.246, 11.839], [7.32, 1.225, 20.205], [7.378, 0.239, 14.97], [3.767, 5.322, 12.15], [6.319, 5.35, 15.611], [9.561, 8.158, 15.611]]}, "structure_after_r2SCAN": {"cell_angstrom": [10.5, 10.5, 29.0], "elements": "O Si Si O O O Si O O O O Si O Si Si O Si Si O O O Si Si O O O O O O O O O Si O O O Si Si O O O Si O O O O Si O Si O Si O O O O Si O O Si Si O O Si Si O O Si O Si O O O Hf O O Hf O O Hf O O O Hf Hf Hf O O Hf O O Hf O O Hf O O O Hf O O O O O O Hf Hf O O O O O O O O O O O Hf Hf O O O O O O Hf Hf O O Hf O O Hf Hf Hf O O O O Hf O Hf Hf Hf Tl La Tl O O O La O Tl O O Tl Tl Tl", "tags": "11011110011110101111101110110111100101000000001100000110011111001001000012212211222112212211122211111112211121121222122111212212221122222111122111111111111111", "positions_angstrom": [[1.545, 2.391, 9.181], [1.659, 7.929, 9.216], [0.545, 3.571, 8.713], [4.231, 2.29, 8.959], [0.066, 4.577, 9.895], [2.82, 3.127, 11.241], [9.978, 5.304, 16.495], [4.433, 6.752, 5.126], [5.133, 9.379, 5.622], [9.499, 1.174, 10.17], [4.861, 5.519, 9.364], [10.063, 6.088, 10.334], [1.64, 4.33, 13.191], [8.955, 9.348, 6.763], [7.89, 10.287, 13.502], [5.259, 4.156, 5.182], [3.355, 9.682, 11.23], [9.48, 1.649, 11.712], [3.092, 9.458, 12.772], [5.579, 3.412, 12.076], [7.578, 5.082, 12.436], [8.358, 6.497, 8.016], [6.247, 10.184, 10.927], [9.038, 5.794, 15.262], [3.0, 0.652, 10.637], [4.256, 7.725, 7.564], [8.62, 6.329, 9.6], [10.018, 6.235, 11.898], [6.817, 6.023, 7.94], [9.044, 4.85, 17.778], [7.561, 9.856, 9.963], [9.172, 0.434, 12.716], [5.689, 1.465, 8.845], [9.848, 2.943, 7.739], [9.446, 10.3, 7.977], [4.914, 9.261, 10.798], [4.066, 5.213, 5.56], [2.951, 2.104, 9.972], [5.896, 3.523, 7.592], [5.955, 1.586, 5.667], [10.474, 4.151, 5.45], [6.244, 3.152, 6.047], [1.408, 8.662, 7.8], [2.59, 8.597, 5.559], [10.284, 9.016, 5.837], [8.441, 7.936, 7.337], [7.021, 3.844, 11.568], [8.313, 2.786, 11.868], [6.064, 0.06, 6.281], [7.864, 3.404, 5.86], [1.165, 8.214, 6.267], [2.559, 4.74, 5.113], [1.379, 4.453, 7.616], [7.366, 1.563, 8.533], [6.62, 10.353, 12.479], [1.242, 4.994, 6.064], [0.971, 6.608, 6.096], [2.515, 6.545, 9.132], [1.934, 2.856, 12.63], [8.467, 0.488, 9.121], [5.79, 1.136, 10.424], [6.933, 4.082, 9.913], [9.262, 3.897, 6.524], [3.867, 6.323, 8.353], [2.371, 8.781, 10.326], [5.434, 0.229, 7.78], [4.122, 8.143, 5.965], [0.25, 7.387, 9.687], [6.134, 4.733, 8.654], [9.126, 5.378, 7.166], [7.634, 10.082, 6.124], [3.843, 5.244, 7.159], [2.347, 5.586, 19.836], [5.948, 8.522, 22.01], [5.946, 11.245, 21.816], [0.51, 2.138, 16.881], [9.447, 8.521, 22.008], [7.699, 6.035, 23.771], [9.534, 11.204, 19.666], [2.632, 6.762, 18.284], [9.45, 11.244, 21.817], [0.696, 3.594, 23.821], [9.447, 4.742, 23.398], [9.487, 5.906, 19.665], [5.836, 5.701, 19.657], [4.196, 6.036, 23.771], [9.445, 3.271, 22.008], [0.955, 8.068, 18.113], [4.196, 8.844, 23.823], [7.697, 3.594, 23.827], [7.738, 3.371, 18.488], [2.212, 1.78, 17.824], [2.508, 8.843, 16.958], [9.448, 9.991, 23.4], [0.698, 8.843, 23.823], [0.698, 0.786, 23.774], [9.316, 7.597, 18.398], [4.013, 8.286, 18.364], [6.161, 4.41, 18.022], [9.338, 1.929, 18.01], [0.519, 6.433, 16.917], [0.678, 1.78, 20.232], [2.941, 9.48, 19.472], [0.696, 6.036, 23.771], [2.448, 4.741, 23.398], [6.455, 10.686, 16.416], [7.57, 9.045, 16.662], [4.233, 1.601, 20.056], [7.697, 11.284, 23.774], [5.602, 9.737, 18.413], [10.677, 3.905, 15.957], [9.449, 5.995, 21.814], [4.31, 7.212, 20.182], [2.448, 11.244, 21.816], [5.948, 5.996, 21.815], [5.948, 3.27, 22.011], [6.495, 1.68, 17.838], [5.948, 4.742, 23.398], [7.697, 7.406, 22.298], [4.762, 10.364, 15.67], [4.078, 4.619, 19.68], [0.748, 7.216, 20.096], [2.448, 3.27, 22.009], [7.784, 4.659, 19.996], [4.197, 3.594, 23.824], [4.197, 2.155, 22.299], [7.462, 8.373, 18.579], [7.698, 8.843, 23.825], [2.446, 5.995, 21.815], [2.447, 9.991, 23.399], [0.342, 10.018, 18.797], [7.836, 10.015, 19.671], [0.696, 7.406, 22.297], [5.948, 9.992, 23.4], [0.696, 2.155, 22.298], [2.447, 8.522, 22.007], [4.197, 0.785, 23.775], [0.609, 4.685, 19.588], [5.849, 7.123, 18.114], [2.384, 0.836, 19.6], [0.554, 0.826, 15.559], [7.696, 2.156, 22.3], [4.197, 7.406, 22.297], [6.057, 11.274, 19.655], [5.138, 2.531, 14.136], [2.604, 10.271, 14.88], [3.933, 3.89, 17.196], [2.713, 1.868, 13.618], [8.194, 8.752, 13.841], [7.563, 7.133, 20.197], [9.797, 4.566, 13.382], [0.384, 2.325, 12.181], [7.293, 7.333, 11.764], [7.675, 2.019, 20.135], [7.522, 0.698, 14.796], [3.812, 5.456, 12.072], [6.73, 6.859, 15.245], [9.805, 8.759, 15.496]]}, "run_times": ["melt and quench of 2 cells with the learned potential PET-MAD, 64 runs (158 atoms): 2,806 to 4,915 s each on 4 vCPUs (AMD EPYC, Intel Xeon).", "r²SCAN relaxation, 125 runs (158 atoms): 82 to 870 s each on 16 vCPUs (AMD EPYC, Intel Xeon).", "HSE06 single point, 4 runs (158 atoms): 416 to 994 s each on 16 vCPUs (AMD EPYC, Intel Xeon)."]}